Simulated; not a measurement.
{"conductor": "PtAl2 (fluorite)", "space_group": "Fm-3m (225)", "shape": "a free-standing (110) film", "atoms_in_the_bare_cut's_repeat": "Al28Pt14", "nominal_thickness_nm_at_r²SCAN's_lattice": 2.92, "series": ["The (110) films of PtAl2 (fluorite)", "Conductors' bare films of about 3 nm in thickness"], "about": "The ballistic conductance counts the channels that are open along the current, with the atoms at rest. It's the most that this perfect periodic structure could pass, with ideal contacts, and isn't a resistivity: a real line conducts far less once it's longer than a mean free path, and roughness can scatter its surface's states most.", "method": "Plane-wave PAW DFT in VASP, in r²SCAN, PBEsol, RPBE and PBEsol+SOC, at 450 eV, with the datasets Al and Pt, about 15 Å of vacuum and no dipole correction. The structure is r²SCAN's, and in PBEsol and RPBE it's scaled evenly to that method's own bulk volume, without being relaxed again. PBEsol+SOC adds spin–orbit coupling to PBEsol's converged potential, without further self-consistency. The self-consistent run, which gives the work function, has a Gaussian smearing of 0.06 eV, and k-points that span 60 Å or more. In its fixed potential we took the bands and their slopes at 88 k-points in r²SCAN. Our own script then continued each level linearly across its cell of that mesh, found the chemical potential at 300 K, and averaged the number of open channels over the electrons' energies. The bulk's values are calculated likewise, along the same direction. The nominal thickness is that of a layer that holds the conductor's atoms at the bulk's mean volume for an atom. The excess energy is at 0 K, over as much of the bulk crystal as its atoms make. 1 fΩ m² is 10⁻¹⁵ Ω m², and one quantum is 77.5 µS.", "structure_found_by": "It's a flat cut through the crystal. It keeps r²SCAN's bulk lattice along its plane, in the shortest repeat. PBEsol relaxed all its atoms, both as cut and from a shaken start with no symmetry. The shaken one ended no lower, to within 11 meV, so r²SCAN then relaxed the other. Longer repeats and other packings weren't searched, so it needn't be the lowest form, and a real film might reconstruct or break up. r²SCAN's relaxation has 0.1 eV of smearing, and k-points that span 40 Å or more. With those it also tried a start with parallel moments and one with mixed signs. No moment of 0.1 μB stayed that lowers the cell by 3 meV, so the final runs start with no spin.", "tests": "Our sums gave free electrons' exact conductance within 1% in one, two and three dimensions, but they can miscount at a node or a small gap, usually upwards, unless the mesh there is very fine. Several metals' bulk conductances are within about 1% of those that a second code, our DFT code, gave by another method, and CoSi's and CuAl2's within 3%. A finer mesh moved most tested bulks' by at most about 1%. In seven films, of Cu, Ru, Mo, NiAl, MoP, CoSi and NbAs, a cutoff of 600 eV, 5 Å more vacuum, denser k-points or a finer mesh for the bands moved r²SCAN's conductance by at most 1.1%, its excess energy by 0.4% and its work function by 0.03 eV (0.7%). ", "lab_check": "The conductance hasn't been checked against measurements. The work functions missed our check, on 24 clean faces of ten elements, in films of 1.5 nm or more, against Derry, Kern and Worth's recommended values (as arXiv:1902.07811 quotes them). On average r²SCAN's were 0.28 eV (5.9%) off, PBEsol's 0.20 eV (4.2%) and RPBE's 0.41 eV (8.7%), mostly too low, where our mark was 5%. Their changes between faces were 38 to 43% off, against a mark of 35%, though about 89% had the right sign.", "results": {"r²SCAN": {"ballistic_conductance_along": {"[1-10]": {"in_quanta_of_2e2_over_h_per_nm_of_width": 26.3, "per_area_of_the_cross_section_per_fOhm_m2": 0.698, "the_bulk's_per_fOhm_m2": 0.89, "over_the_bulk's": 0.784, "quanta_with_the_chemical_potential_shifted_by_eV": {"-0.2": 26.1, "-0.1": 26.6, "+0.1": 25.9, "+0.2": 26.6}, "conductivity_over_the_bulk's_if_all_states_had_one_lifetime": 0.639}, "[001]": {"in_quanta_of_2e2_over_h_per_nm_of_width": 25.9, "per_area_of_the_cross_section_per_fOhm_m2": 0.686, "the_bulk's_per_fOhm_m2": 0.921, "over_the_bulk's": 0.745, "quanta_with_the_chemical_potential_shifted_by_eV": {"-0.2": 27.8, "-0.1": 27.9, "+0.1": 25.2, "+0.2": 27.0}, "conductivity_over_the_bulk's_if_all_states_had_one_lifetime": 0.545}}, "density_of_states_at_the_chemical_potential_per_eV_and_atom_of_the_conductor": 0.378, "the_bulk's_density_of_states": 0.376, "work_function_eV": 4.59, "excess_energy_eV_per_atom": 0.109, "excess_energy_per_nominal_surface_J_m2": 1.49}, "PBEsol": {"lengths_scaled_by": 0.9993, "ballistic_conductance_along": {"[1-10]": {"in_quanta_of_2e2_over_h_per_nm_of_width": 26.2, "per_area_of_the_cross_section_per_fOhm_m2": 0.696, "the_bulk's_per_fOhm_m2": 0.89, "over_the_bulk's": 0.782, "quanta_with_the_chemical_potential_shifted_by_eV": {"-0.2": 26.0, "-0.1": 26.6, "+0.1": 26.2, "+0.2": 27.0}, "conductivity_over_the_bulk's_if_all_states_had_one_lifetime": 0.637}, "[001]": {"in_quanta_of_2e2_over_h_per_nm_of_width": 26.0, "per_area_of_the_cross_section_per_fOhm_m2": 0.69, "the_bulk's_per_fOhm_m2": 0.922, "over_the_bulk's": 0.749, "quanta_with_the_chemical_potential_shifted_by_eV": {"-0.2": 27.8, "-0.1": 28.0, "+0.1": 25.4, "+0.2": 27.3}, "conductivity_over_the_bulk's_if_all_states_had_one_lifetime": 0.544}}, "density_of_states_at_the_chemical_potential_per_eV_and_atom_of_the_conductor": 0.397, "the_bulk's_density_of_states": 0.392, "work_function_eV": 4.59, "excess_energy_eV_per_atom": 0.111, "excess_energy_per_nominal_surface_J_m2": 1.52}, "RPBE": {"lengths_scaled_by": 1.0129, "ballistic_conductance_along": {"[1-10]": {"in_quanta_of_2e2_over_h_per_nm_of_width": 25.8, "per_area_of_the_cross_section_per_fOhm_m2": 0.676, "the_bulk's_per_fOhm_m2": 0.865, "over_the_bulk's": 0.781, "quanta_with_the_chemical_potential_shifted_by_eV": {"-0.2": 25.6, "-0.1": 26.1, "+0.1": 25.7, "+0.2": 26.6}, "conductivity_over_the_bulk's_if_all_states_had_one_lifetime": 0.642}, "[001]": {"in_quanta_of_2e2_over_h_per_nm_of_width": 26.0, "per_area_of_the_cross_section_per_fOhm_m2": 0.68, "the_bulk's_per_fOhm_m2": 0.899, "over_the_bulk's": 0.757, "quanta_with_the_chemical_potential_shifted_by_eV": {"-0.2": 27.3, "-0.1": 27.6, "+0.1": 25.5, "+0.2": 27.3}, "conductivity_over_the_bulk's_if_all_states_had_one_lifetime": 0.554}}, "density_of_states_at_the_chemical_potential_per_eV_and_atom_of_the_conductor": 0.407, "the_bulk's_density_of_states": 0.403, "work_function_eV": 4.41, "excess_energy_eV_per_atom": 0.09, "excess_energy_per_nominal_surface_J_m2": 1.2}, "PBEsol+SOC": {"lengths_scaled_by": 0.9993, "ballistic_conductance_along": {"[1-10]": {"in_quanta_of_2e2_over_h_per_nm_of_width": 24.1, "per_area_of_the_cross_section_per_fOhm_m2": 0.639, "the_bulk's_per_fOhm_m2": 0.857, "over_the_bulk's": 0.746, "quanta_with_the_chemical_potential_shifted_by_eV": {"-0.2": 24.9, "-0.1": 25.3, "+0.1": 24.2, "+0.2": 24.9}, "conductivity_over_the_bulk's_if_all_states_had_one_lifetime": 0.582}, "[001]": {"in_quanta_of_2e2_over_h_per_nm_of_width": 21.5, "per_area_of_the_cross_section_per_fOhm_m2": 0.571, "the_bulk's_per_fOhm_m2": 0.869, "over_the_bulk's": 0.657, "quanta_with_the_chemical_potential_shifted_by_eV": {"-0.2": 22.4, "-0.1": 21.9, "+0.1": 20.6, "+0.2": 20.7}, "conductivity_over_the_bulk's_if_all_states_had_one_lifetime": 0.443}}, "density_of_states_at_the_chemical_potential_per_eV_and_atom_of_the_conductor": 0.391, "the_bulk's_density_of_states": 0.395}}, "agreement_on_the_conductance_per_area": {"[1-10]": {"range_across_methods_as_percent_of_their_mean": 9, "it_is": "below the bulk's in every method"}, "[001]": {"range_across_methods_as_percent_of_their_mean": 18, "it_is": "below the bulk's in every method"}}, "inside_the_film": {"about": "In r²SCAN. The shares of the conductance along [1-10] weigh each state by its projections on the atoms' spheres, which favour d orbitals.", "layers": 14, "spacings_of_the_top_layers_in_the_bulk_and_here_A": [[2.086, 1.989], [2.086, 2.082], [2.086, 2.086]], "percent_of_the_conductance_by_layer_from_the_top": [["Al2Pt", 7.1], ["Al2Pt", 6.9], ["Al2Pt", 6.8], ["Al2Pt", 7.1], ["Al2Pt", 7.4], ["Al2Pt", 7.3], ["Al2Pt", 7.3], ["Al2Pt", 7.3], ["Al2Pt", 7.3], ["Al2Pt", 7.4], ["Al2Pt", 7.1], ["Al2Pt", 6.8], ["Al2Pt", 6.9], ["Al2Pt", 7.1]], "surface_states": {"about": "States with over three quarters of their weight within 5 Å of the outermost atoms. We haven't tested which of them are topological.", "percent_of_the_conductance": 3, "percent_of_the_atoms_that_lie_there": 43}}, "structure_in_r²SCAN": {"repeat_A": [[4.172, 0.0, 0.0], [0.0, 5.9, 0.0]], "currents'_directions": {"[1-10]": [1.0, 0.0, 0.0], "[001]": [0.0, 1.0, 0.0]}, "atoms_A": [["Pt", 0.0, 5.9, 7.573], ["Al", 2.086, 1.388, 7.595], ["Al", 2.086, 4.512, 7.595], ["Pt", 2.086, 2.95, 9.538], ["Al", 0.0, 4.432, 9.597], ["Al", 0.0, 1.468, 9.597], ["Pt", 0.0, 5.9, 11.667], ["Al", 2.086, 1.483, 11.655], ["Al", 2.086, 4.417, 11.655], ["Pt", 2.086, 2.95, 13.744], ["Al", 0.0, 4.42, 13.746], ["Al", 0.0, 1.48, 13.746], ["Pt", 0.0, 5.9, 15.831], ["Al", 2.086, 1.477, 15.828], ["Al", 2.086, 4.423, 15.828], ["Pt", 2.086, 2.95, 17.921], ["Al", 0.0, 4.426, 17.917], ["Al", 0.0, 1.474, 17.917], ["Pt", 0.0, 5.9, 20.004], ["Al", 2.086, 1.478, 20.008], ["Al", 2.086, 4.422, 20.008], ["Pt", 2.086, 2.95, 22.096], ["Al", 0.0, 4.428, 22.092], ["Al", 0.0, 1.472, 22.092], ["Pt", 0.0, 5.9, 24.179], ["Al", 2.086, 1.476, 24.183], ["Al", 2.086, 4.424, 24.183], ["Pt", 2.086, 2.95, 26.269], ["Al", 0.0, 4.427, 26.272], ["Al", 0.0, 1.473, 26.272], ["Pt", 0.0, 5.9, 28.356], ["Al", 2.086, 1.47, 28.354], ["Al", 2.086, 4.43, 28.354], ["Pt", 2.086, 2.95, 30.433], ["Al", 0.0, 4.433, 30.445], ["Al", 0.0, 1.467, 30.445], ["Pt", 0.0, 5.9, 32.562], ["Al", 2.086, 1.482, 32.503], ["Al", 2.086, 4.418, 32.503], ["Pt", 2.086, 2.95, 34.527], ["Al", 0.0, 4.338, 34.505], ["Al", 0.0, 1.562, 34.505]]}, "run_times": ["r²SCAN relaxation of a bulk crystal, in VASP, 2 runs (3 atoms): 27 to 54 s each on 16 vCPUs (Intel Xeon).", "r²SCAN bands of a bulk crystal, in VASP (3 atoms): 103 s on 32 vCPUs (Intel Xeon).", "PBEsol relaxation of a bulk crystal, in VASP, 2 runs (3 atoms): 10 to 24 s each on 16 vCPUs (Intel Xeon).", "PBEsol bands of a bulk crystal, in VASP (3 atoms): 41 s on 32 vCPUs (AMD EPYC).", "RPBE relaxation of a bulk crystal, in VASP, 2 runs (3 atoms): 9 to 19 s each on 16 vCPUs (AMD EPYC, Intel Xeon).", "RPBE bands of a bulk crystal, in VASP (3 atoms): 67 s on 32 vCPUs (AMD EPYC).", "PBEsol bands with spin–orbit coupling of a bulk crystal, in VASP (3 atoms): 295 s on 32 vCPUs (Intel Xeon).", "PBEsol relaxation of a film, in VASP, 2 runs (42 atoms): 748 to 2,731 s each on 32 vCPUs (AMD EPYC).", "r²SCAN relaxation of a film, in VASP (42 atoms): 1,414 s on 32 vCPUs (Intel Xeon).", "r²SCAN single point of a film, in VASP, 2 runs (42 atoms): 3,022 to 3,741 s each on 32 vCPUs (AMD EPYC, Intel Xeon).", "r²SCAN bands of a film, in VASP (42 atoms): 7,669 s on 32 vCPUs (AMD EPYC).", "r²SCAN single point of a bulk crystal, in VASP (3 atoms): 194 s on 16 vCPUs (Intel Xeon).", "PBEsol bands of a film, in VASP (42 atoms): 2,051 s on 32 vCPUs (AMD EPYC).", "PBEsol single point of a bulk crystal, in VASP (3 atoms): 68 s on 16 vCPUs (AMD EPYC).", "RPBE bands of a film, in VASP (42 atoms): 2,352 s on 32 vCPUs (AMD EPYC).", "RPBE single point of a bulk crystal, in VASP (3 atoms): 63 s on 16 vCPUs (AMD EPYC).", "PBEsol bands with spin–orbit coupling of a film, in VASP (42 atoms): 13,446 s on 32 vCPUs (AMD EPYC)."]}